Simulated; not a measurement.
{"formula": "C16H17N3O4", "space_group": "P-1", "property": "point defect", "of": {"defect": "Cl on O's site", "site": ["O", "2i", 0.469, 0.3896, 0.6815]}, "method": {"name": "HSE06 supercell at one k-point, with the atoms held where r²SCAN+rVV10 left them after a search in PBEsol, and corrected for its size", "program": "VASP 6.6.1, with our DFT code for the band gap and the permittivities, and pydefect 0.10.1 for the correction"}, "notes": ["Only the nearest neighbours are listed, so longer bonds may be left out."], "caution": "Some of these results are doubtful; see the notes after them.", "values": {"host_band_gap_eV": 2.6, "stable_charges": [1, 0], "further_charges_may_be_stable": true, "transition_levels": [{"charges": "+1/0", "above_valence_band_eV": null, "below_conduction_band_eV": null}]}, "structure": {"cell": {"a": 6.433, "b": 10.534, "c": 11.297, "alpha": 75.4, "beta": 85.52, "gamma": 75.97}, "sites": [["C", "2i", 0.0132, 0.2473, 0.4899], ["C", "2i", 0.0337, 0.4007, 0.1616], ["C", "2i", 0.0885, 0.3145, 0.5696], ["C", "2i", 0.0944, 0.0823, 0.3674], ["C", "2i", 0.0974, 0.746, 0.9798], ["C", "2i", 0.1161, 0.2192, 0.0563], ["C", "2i", 0.1223, 0.8887, 0.6577], ["C", "2i", 0.1196, 0.4701, 0.2389], ["C", "2i", 0.1609, 0.1511, 0.4412], ["C", "2i", 0.1796, 0.5669, 0.874], ["C", "2i", 0.1792, 0.2948, 0.1254], ["C", "2i", 0.2042, 0.7223, 0.5407], ["C", "2i", 0.2434, 0.6402, 0.9453], ["C", "2i", 0.2708, 0.0999, 0.0268], ["C", "2i", 0.2718, 0.7893, 0.6151], ["C", "2i", 0.4533, 0.7391, 0.2387], ["H", "2i", 0.1481, 0.8037, 0.0347], ["H", "2i", 0.1904, 0.4396, 0.7034], ["H", "2i", 0.2068, 0.0062, 0.3312], ["H", "2i", 0.2611, 0.3009, 0.5771], ["H", "2i", 0.2489, 0.0908, 0.9347], ["H", "2i", 0.246, 0.0073, 0.0907], ["H", "2i", 0.2968, 0.4858, 0.8474], ["H", "2i", 0.329, 0.1282, 0.4634], ["H", "2i", 0.3172, 0.6453, 0.5057], ["H", "2i", 0.3432, 0.2694, 0.1556], ["H", "2i", 0.2863, 0.7812, 0.2609], ["H", "2i", 0.4087, 0.6144, 0.9734], ["H", "2i", 0.4356, 0.1047, 0.0366], ["H", "2i", 0.4368, 0.7637, 0.643], ["H", "2i", 0.4653, 0.7331, 0.1428], ["H", "2i", 0.4484, 0.1933, 0.7508], ["H", "2i", 0.4363, 0.5525, 0.3098], ["O", "2i", 0.0635, 0.0492, 0.7701], ["O", "2i", 0.3143, 0.4524, 0.2514], ["O", "2i", 0.3919, 0.9519, 0.7352], ["O", "2i", 0.469, 0.3896, 0.6815], ["N", "2i", 0.0266, 0.4481, 0.7019], ["N", "2i", 0.0491, 0.6122, 0.3716], ["N", "2i", 0.197, 0.9674, 0.7265]], "relaxed_in": "r²SCAN+rVV10", "starting_structure": "a measured one from the Crystallography Open Database"}, "ground_state": {"method": "r²SCAN+rVV10", "program": "our DFT code", "energy_above_hull_meV_per_atom": 289, "magnetic_order": "none"}, "notes_on_the_results": {"notes": ["Charges from +1 to −1 were calculated, in a supercell of 160 atoms whose images lie 10.9 Å apart. There, at one mean-value k-point, away from Γ, VASP relaxed eleven defect structures with PBEsol, and then, with r²SCAN+rVV10, the best at each charge that the defect held. A relaxation stops, often at its first step in the second functional, once it is predicted to gain under 4 meV more in the first or 8 meV in the second, and that gain is counted. One that runs out of steps may have up to 50 meV left. The size correction (after Kumagai and Oba) uses a static permittivity of 2.8 to 5.5 by axis. Of three sites it is on the one that is lowest at a charge of +1, by 0.55 and 0.65 eV in PBEsol. Its other charges were started only there, and on another site its levels may differ. Of the four sites that O has, only three were calculated.", "VASP then ran HSE06 on two of the defect's structures and on the perfect cell, with the atoms held. Those are the states that were stable in r²SCAN or might become so, and the hybrid hasn't tested any other charge. The valence-band top is the perfect cell's highest level, moved by r²SCAN's step from its k-point to the true top, and the gap of 2.6 eV is HSE06's by our DFT code.", "As the Fermi level rises through the gap, the defect's charge goes from +1 to 0. (+1/0) isn't settled: at a charge of 0, no state was found that holds its electron, but with a calculated band mass of 3.6 free-electron masses that would be bound too tightly for a hydrogen-like model. It isn't known whether the defect can turn negative.", "Counting from the valence-band top, the study from r²SCAN+rVV10's energies, in the same gap, has (+1/0) not settled.", "At a charge of +1, it has 1 C at 1.79 Å and 2 H at 2.16 Å, where O had 2 H at 0.99 to 1.76 Å and 1 C at 1.42 Å, and lies 0.4 Å off the site, and one H atom has moved 1.2 Å away from the defect's site.", "In HSE06 some of the charge is in a band at a charge of 0, so that state is left out.", "At a charge of −1 the extra electrons spread widely from each of the search's usual starting structures that settled in PBEsol, whose conduction band lies too low. So three distorted starting structures were relaxed again at a k-point where that band lies 0.05 eV higher. None gave a settled structure with those electrons localised in the gap. A DX centre isn't ruled out.", "These further numbers aren't settled. A state at a charge of 0 isn't counted, since some of the charge is in a band. If it is counted, then by HSE06's own states, at +1 and 0, (+1/0) lies 0.34 eV below the conduction-band bottom. The energy of so spread an electron depends on the cell. At its one k-point, the perfect crystal's lowest empty level lies 0.00 eV above the conduction-band bottom, and the electron gains up to 0.09 eV by exchange with itself.", "HSE06 often makes so wide a gap too narrow, by a few tenths of an eV or, in the widest, by over 2 eV, so levels may lie further from one edge or both than is given, and one just inside the true gap may be missed.", "The remaining notes are on the crystal's structure and ground state.", "Its volume ends 9% smaller than in the measured structure from which it began. The calculation leaves out thermal and zero-point expansion.", "In our tests on crystals of molecules, so narrow a gap in r²SCAN+rVV10 was typically 25 to 40% narrower than HSE06's, which may itself be too narrow."], "on_the_method": {"known_error": "Twenty donors' levels were 0.13 eV from measured ones on average, but the eight deeper than 0.1 eV were 0.3 off and the worst 1.2."}}, "run_times": {"this_property": ["Our DFT code, r²SCAN single point, 2 runs (80 atoms): 12 s (16 k-points) and 54 s (72 k-points) on 16 vCPUs (Intel Xeon).", "Our DFT code, r²SCAN single point with band energies, 4 runs (80 atoms): from 9 s (16 k-points, bands at 15 k-points) to 22 s (16 k-points, bands at 89 k-points) on 16 vCPUs (AMD EPYC), summing to 61 s.", "Our DFT code, HSE06 single point with band energies (80 atoms, 12 k-points, bands at 2 k-points): 3.6 min on 32 vCPUs (Intel Xeon).", "Our DFT code, r²SCAN DFPT Γ-point phonons, permittivity and Born charges with their ground state (80 atoms, 24 k-points, further k-points of its own for the field's response): 4.1 min on 16 vCPUs (AMD EPYC).", "pydefect, finite-size charge corrections, 11 runs: 2 to 3 s each on 4 vCPUs (AMD EPYC), summing to 30 s.", "Its runs, timed or not, include those on the perfect crystal, and the semilocal search for the defect's structures."]}}